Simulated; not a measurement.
{"formula": "La4MgTe7", "space_group": "Cm", "property": "Bader charges", "method": {"name": "r²SCAN+rVV10, with Bader's analysis of the density", "program": "our DFT code", "known_error": "In our tests on over 100 crystals, our DFT code's and VASP's mean charges of an element differed by 0.01 e in the median, and by about 0.3 e at most, in perchlorates, where our DFT code's match a calculation with all the electrons."}, "notes": ["Sites are numbered by element in the order of the structure's list, and are given only where an element's atoms differ by 0.05 e or more.", "A Bader charge is not an oxidation state: in a salt it's usually smaller, and in an alloy it also counts how the atoms share the space.", "Our own script averages the atoms' charges, and gives any maximum of the density on a bond between two like atoms of a non-metal or metalloid to those atoms.", "The values leave out spin–orbit coupling.", "The remaining notes are on the crystal's structure and ground state.", "Without spin–orbit coupling, a narrow gap in r²SCAN+rVV10 of a compound of Sb, Te, Hg or Tl can be too wide as well as too narrow.", "With spin–orbit coupling a gap in r²SCAN+rVV10 is usually too narrow, so it needn't be nearer the real one than the gap without."], "caution": "The crystal's structure or ground state is in some doubt; see the notes after the results.", "values": {"mean_charges_e": {"La": 1.73, "Mg": 1.65, "Te": -1.23}, "charges_of_unlike_sites_e": {"Te1": -1.23, "Te2": -1.34, "Te3": -1.16, "Te4": -1.3, "Te5": -1.17, "Te6": -1.26, "Te7": -1.12}, "mean_basin_volumes_Å3": {"La": 23.7, "Mg": 7.0, "Te": 44.7}}, "structure": {"cell": {"a": 14.666, "b": 4.437, "c": 13.21, "beta": 105.39}, "sites": [["La", "2a", 0, 0, 0], ["La", "2a", 0.1027, 0, 0.4503], ["La", "2a", 0.3085, 0, 0.2224], ["La", "2a", 0.6946, 0, 0.8117], ["Mg", "2a", 0.8714, 0, 0.5808], ["Te", "2a", 0.0287, 0, 0.7722], ["Te", "2a", 0.2691, 0, 0.6629], ["Te", "2a", 0.3359, 0, 0.9658], ["Te", "2a", 0.4631, 0, 0.4903], ["Te", "2a", 0.6614, 0, 0.0648], ["Te", "2a", 0.7305, 0, 0.3725], ["Te", "2a", 0.964, 0, 0.2241]], "relaxed_in": "r²SCAN+rVV10", "starting_structure": "a calculated one from the Alexandria database"}, "ground_state": {"method": "r²SCAN+rVV10", "program": "our DFT code", "energy_above_hull_meV_per_atom": 63, "magnetic_order": "none"}, "notes_on_the_results": {"notes": ["The remaining notes are on the crystal's structure and ground state.", "The crystal's relaxation moved far from the starting structure."]}, "run_times": {"this_property": ["Our DFT code, r²SCAN+rVV10 single point with Bader charges (12 atoms, 120 k-points): 29 s on 16 vCPUs (AMD EPYC)."]}}